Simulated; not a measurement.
{"formula": "RbErO2", "space_group": "R-3m", "property": "phonon spectrum", "method": {"name": "harmonic phonons by finite displacements in r²SCAN", "program": "Our DFT code for the forces and phonopy 4.13 for the interpolation, with our own scripts for the force constants and sums", "known_error": "In our tests of r²SCAN on insulators without moments, the highest optical frequency at Γ, without any longitudinal shift, was typically 1.3% from the measured one (91 crystals) and the entropy at 298 K 1.2% (62), with nine in ten within about 6 and 4%, but one soft polar mode was 30% too low."}, "notes": ["The force constants are from frozen waves at 8 distinct wavevectors, on a superlattice that is at least 13 Å across.", "The LO–TO splitting is from Born charges and ε∞ found by perturbation theory in our DFT code with r²SCAN.", "The optical frequencies at Γ are without the shift of the longitudinal modes.", "The sums over the modes are given whether or not the crystal survives to each temperature, and leave out anharmonicity and thermal expansion.", "The sums also lack the part of the 4f electrons that are held in the core.", "An instability between the calculated wavevectors could be missed, as could a weak one to a uniform strain.", "The Debye temperature is that of a Debye spectrum with the same mean frequency, and can lie far from the usual one, which rests on the sound waves.", "The dispersion's lines are in the reciprocal axes of the conventional cell, and run from Γ up to the wave that doubles the primitive cell. A point with * is interpolated, which is least sure for the lowest branches, and can make a real mode imaginary. At ζ = 0 the longitudinal modes have their shift for that direction.", "Wavevectors q are in the reciprocal axes of the conventional cell.", "Our tests of these vibrations against measurement had no crystal with a partly filled 4f shell in the core.", "The remaining notes are on the crystal's structure and ground state.", "Er is calculated as trivalent, with its 4f electrons held in the core, so their moment and levels are left out. Its PAW file is pslibrary's, regenerated with an added f projector that was set by agreement with VASP.", "The gap in r²SCAN is usually too narrow, but the 4f levels that are left out, above all Pr's and Tb's, can really lie inside a wide gap, and make the real one narrower still."], "values": {"has_imaginary_modes": false, "highest_frequency_cm-1": 522, "optical_frequencies_at_gamma_cm-1": [70, 70, 148, 241, 241, 342, 371, 371, 492], "highest_longitudinal_frequency_at_gamma_cm-1": 507, "frequencies_at_zone_boundary_cm-1": {"q = (0, 0, 3/2)": [42, 42, 60, 60, 97, 143, 246, 246, 369, 369, 495, 499], "q = (0, 1/2, 1)": [80, 86, 106, 113, 143, 205, 302, 308, 346, 348, 388, 515], "q = (1/2, 0, 1/2)": [81, 101, 113, 113, 135, 202, 312, 334, 334, 345, 395, 505]}, "dispersion_cm-1": {"(ζ, 0, 0)": {"ζ = 0": [0, 0, 0, 70, 71, 148, 241, 342, 371, 371, 492, 507], "ζ = 3/8*": [78, 83, 107, 127, 130, 187, 298, 307, 352, 367, 396, 513], "ζ = 3/4": [69, 74, 90, 109, 127, 153, 275, 293, 360, 364, 439, 506], "ζ = 9/8*": [56, 65, 68, 86, 90, 139, 255, 314, 350, 364, 477, 501], "ζ = 3/2": [80, 86, 106, 113, 143, 205, 302, 308, 346, 348, 388, 515]}, "(ζ, ζ, 0)": {"ζ = 0": [0, 0, 0, 70, 71, 148, 241, 342, 371, 371, 492, 507], "ζ = 1/6*": [67, 75, 106, 113, 138, 158, 290, 295, 360, 393, 403, 514], "ζ = 1/4": [86, 97, 122, 124, 142, 189, 292, 325, 355, 376, 385, 499], "ζ = 1/3*": [96, 100, 115, 124, 177, 178, 311, 328, 330, 383, 395, 489], "ζ = 1/2": [80, 86, 106, 113, 143, 205, 302, 308, 346, 348, 388, 515]}, "(0, 0, ζ)": {"ζ = 0": [0, 0, 0, 70, 70, 176, 241, 241, 371, 371, 492, 501], "ζ = 3/8*": [14, 14, 32, 69, 69, 172, 242, 242, 371, 371, 493, 501], "ζ = 3/4*": [28, 28, 61, 66, 66, 163, 243, 243, 370, 370, 493, 501], "ζ = 9/8*": [38, 38, 62, 62, 86, 151, 245, 245, 369, 369, 494, 500], "ζ = 3/2": [42, 42, 60, 60, 97, 143, 246, 246, 369, 369, 495, 499]}}, "density_of_states": {"bin_width_cm-1": 40, "percent_of_modes": [0, 8, 23, 13, 6, 1, 2, 12, 11, 12, 3, 1, 9, 0]}, "mean_frequency_cm-1": 243, "mean_frequency_by_element_cm-1": {"Rb": 102, "Er": 139, "O": 366}, "debye_temperature_of_the_mean_frequency_K": 467, "widest_gap_cm-1": 36, "branch_groups": [{"branches": 6, "range_cm-1": [0, 205], "kinetic_energy_percent": {"Rb": 50, "Er": 47}}, {"branches": 6, "range_cm-1": [241, 522], "kinetic_energy_percent": {"O": 97}}], "zero_point_energy_meV_per_atom": 45.3, "vibrational_free_energy_meV_per_atom": {"50 K": 45, "100 K": 42, "200 K": 27, "298 K": 2, "600 K": -112, "1000 K": -322}, "vibrational_entropy_J_per_K_mol_atoms": {"50 K": 2.9, "100 K": 8.9, "200 K": 19.7, "298 K": 27.8, "600 K": 43.9, "1000 K": 56.4}, "isochoric_heat_capacity_J_per_K_mol_atoms": {"50 K": 5.9, "100 K": 11.9, "200 K": 18.9, "298 K": 21.7, "600 K": 24.0, "1000 K": 24.6}, "isochoric_specific_heat_at_298_K_J_per_g_K": 0.305, "mean_on_site_force_constant_N_per_m": {"Rb": 57, "Er": 235, "O": 133}, "rms_displacement_along_one_axis_at_298_K_Å": {"Rb": 0.103, "Er": 0.065, "O": 0.079}, "rms_displacement_along_one_axis_at_0_K_Å": {"Rb": 0.046, "Er": 0.03, "O": 0.056}, "rms_displacement_by_axis_at_298_K_Å": {"Rb": {"c": 0.099, "perpendicular to c": 0.104}, "Er": {"c": 0.073, "perpendicular to c": 0.061}, "O": {"c": 0.082, "perpendicular to c": 0.077}}}, "structure": {"cell": {"a": 3.435, "c": 19.481}, "sites": [["Rb", "3a", 0, 0, 0], ["Er", "3b", 0, 0, 0.5], ["O", "6c", 0, 0, 0.2247]], "relaxed_in": "r²SCAN", "starting_structure": "a measured one from the Crystallography Open Database"}, "ground_state": {"method": "r²SCAN", "program": "our DFT code", "energy_above_hull_meV_per_atom": 0, "magnetic_order_without_4f_moments": "none"}, "notes_on_the_results": {"notes": ["The zone's boundary is listed only where a wave doubles the cell. The softest mode there has 88% of its kinetic energy on Er and 12% on O, and moves the atoms mostly perpendicular to c. Er moves furthest."]}, "run_times": {"this_property": ["Our DFT code, r²SCAN single point, 34 runs: from 7 s (4 atoms, 256 k-points) to 44 s (16 atoms, 64 k-points) on 4 vCPUs (AMD EPYC), summing to 16 min.", "Our DFT code, r²SCAN DFPT permittivity and Born charges with their ground state (4 atoms, 196 k-points, 256-point k-mesh for the field's response in a reduced basis, 672-point k-mesh for the sum of the electric susceptibility): 88 s on 4 vCPUs (AMD EPYC).", "phonopy, phonon spectrum and thermal properties from given force constants (4 atoms): 2 s on 4 vCPUs (AMD EPYC).", "phonopy, phonon density of states from given force constants (4 atoms): 2 s on 4 vCPUs (AMD EPYC).", "phonopy, phonon dispersion from given force constants (4 atoms): 2 s on 4 vCPUs (AMD EPYC).", "Together these used 70 vCPU-minutes."]}}